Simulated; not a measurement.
{"formula": "La4Ir2Sb", "space_group": "Cmcm", "property": "Bader charges", "method": {"name": "r²SCAN, with Bader's analysis of the density", "program": "our DFT code", "known_error": "In our tests on over 100 crystals, our DFT code's and VASP's mean charges of an element differed by 0.01 e in the median, and by about 0.3 e at most, in perchlorates, where our DFT code's match a calculation with all the electrons."}, "notes": ["Sites are numbered by element in the order of the structure's list, and are given only where an element's atoms differ by 0.05 e or more.", "A Bader charge is not an oxidation state: in a salt it's usually smaller, and in an alloy it also counts how the atoms share the space.", "Our own script averages the atoms' charges, and gives any maximum of the density on a bond between two like atoms of a non-metal or metalloid to those atoms.", "Electrons between the atoms, as in an electride, count as an atom's unless the density has a maximum there.", "The values leave out spin–orbit coupling."], "caution": "The crystal's structure or ground state is in some doubt; see the notes after the results.", "values": {"mean_charges_e": {"La": 1.36, "Ir": -1.88, "Sb": -1.68}, "charges_of_unlike_sites_e": {"La1": 1.48, "La2": 1.32, "La3": 1.31}, "mean_basin_volumes_Å3": {"La": 25.3, "Ir": 33.9, "Sb": 44.9}}, "structure": {"cell": {"a": 4.369, "b": 14.005, "c": 13.981}, "sites": [["La", "4a", 0, 0, 0], ["La", "4c", 0, 0.4359, 0.25], ["La", "8f", 0, 0.271, 0.6095], ["Ir", "8f", 0, 0.37, 0.0603], ["Sb", "4c", 0, 0.1064, 0.25]], "relaxed_in": "r²SCAN", "starting_structure": "a calculated one from the Alexandria database"}, "ground_state": {"method": "r²SCAN", "program": "our DFT code", "energy_above_hull_meV_per_atom": 23, "magnetic_order": "ferromagnetic", "kind_of_order_is_decided_in_this_method": false}, "notes_on_the_results": {"notes": ["The remaining notes are on the crystal's structure and ground state.", "Another structure of this formula, one built by analogy with a form of La₄Ir₂Tl, in space group Pnma, lies 16 meV per atom below the crystal.", "The magnetic order is undecided, since a rougher run with opposed spins, which are slight within the atomic spheres, ended near or below parallel spins and wasn't followed up. DFT often gives a metal weak moments that the real one lacks, so this one's may not be real."]}, "run_times": {"this_property": ["Our DFT code, r²SCAN single point with Bader charges, 2 runs (14 atoms, 216 k-points, spin-polarised): 70 to 81 s each on 16 vCPUs (AMD EPYC)."]}}